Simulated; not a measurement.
{"material": "Rh₂Ge on ZnSe(001)", "family": "semiconductors under one contact", "design": {"semiconductor": "ZnSe", "face": "(001)", "contact": "Rh2Ge"}, "name": "Rh₂Ge on ZnSe(001)", "semiconductor": "ZnSe", "semiconductor_face": "(001)", "contact": "Rh2Ge", "contact_structure": "Co₂Si type", "contact_space_group": "Pnma", "spin": "none, so any magnetic order is left out", "terminating_element": null, "segregated_element": null, "method": "Periodic cells of alternating semiconductor and contact, each with two interfaces and its own orientation of the contact, which takes the strain. The learned potential PET-MAD chose each cell's endings and arrangement. Our DFT code then relaxed all but the semiconductor's middle in r²SCAN (PAW, 480 eV). A barrier joins r²SCAN's Fermi level to the bulk's HSE06 band edges through the electrostatic potential in that middle, with spin–orbit coupling in the valence edge. It and the interface energy are means of the cell's two interfaces. The interface energy is against the bulk semiconductor and the strained contact, whose strain energy is the learned potential's, at the chemical potentials given, which are in the middle of any range that is left free, and against the pure element for any added atoms. That with no reservoir has each cell at the potentials that favour it least, of those that the two crystals allow. A relaxation has settled once its forces are under 0.12 eV/Å and the next step promises under 0.03 eV, or once they are under 0.35 eV/Å and two steps have gained under 0.03 eV.", "check_against_measurements": {"summary": "The calculated electron barriers were compared with 84 published values, for cleanly laid metals and a few silicides on 16 semiconductors, and their difference between two semiconductors under one contact was 0.42 eV off (root mean square), or 0.38 eV without two partly finished cases. Diamond, SiC, GaN and ZnO were then set aside, as their barriers had been 0.6 to 1.2 eV off in separate checks of changing the contact, and on the other eleven it was 0.30 eV off, against 0.58 eV for predicting none, with barriers that were 0.16 eV too low on average, and nearly 0.4 eV on ZnS, ZnTe and CdTe. The difference between two contacts on one III–V crystal was worse than predicting none, and so was that between two nitrides or other such compounds on Si or Ge. On Ge, counting a later comparison, six of the seven contacts that were calculated under 0.35 eV measure 0.49 to 0.60. The ordered alloys, InAs, GaSb, AlSb, AlP, BP, BAs, BeTe, CdSe, the polar faces of CdS, compound contacts on any of these but Si and Ge, hole barriers, interface energies and the effect of changing the face are unchecked.", "properties": {"electron barrier": {"bar": "missed, with an error in a change of 0.42 eV, against a bar of 0.40 and 1.50 for predicting no change, once two partly finished cases are counted", "least_change_taken_as_resolved": "0.45 eV"}}, "failed": {"a barrier's change between two contacts on one III–V crystal": "an error in a change of 0.22 eV, against a bar of 0.40 and 0.17 for predicting no change", "a barrier's change between two nitrides or other such compounds on Si or Ge": "an error in a change of 0.36 eV, against a bar of 0.40 and 0.26 for predicting no change"}}, "notes": ["every interface is clean and at 0 K; the search lets the outer 3 to 4 Å of each crystal mix, which for a reactive metal can take up most or all of the contact, as that may be only 11 Å thick", "the search is short and can miss the lowest arrangement, and the barriers have no image lowering or band bending", "the k-mesh is shifted to leave out the zone's centre, so states at a band's very edge aren't sampled; a negative barrier means that the Fermi level lies in the band, and its size is rough", "VASP supplied the band edges' small steps from the k-mesh to the true extrema, and the spin–orbit shift"], "caution": "Some of these results are doubtful; see the notes after them.", "electron_barrier_eV": 1.12, "hole_barrier_eV": 1.17, "hse06_band_gap_eV": 2.29, "interface_energy_J_per_m2": 1.17, "interface_energy_with_no_reservoir_J_per_m2": 1.67, "values_are": "means over the cells", "cells_without_a_result": 0, "barrier_standard_error_eV": 0.07, "barrier_standard_error_is": "from the 0.14 eV by which such a contact's cells usually scatter", "chemical_potentials_against_the_elements_eV": {"Zn": -0.85, "Se": -0.85, "Rh": -0.35, "Ge": -0.7}, "cells": [{"contact_face": "(100)", "contact_strains_percent": [5.8, -0.1], "area_angstrom2": 64.2, "formula": "Ge20Rh39Se37Zn35", "electron_barrier_eV": 0.99, "hole_barrier_eV": 1.31, "interface_energy_J_per_m2": 1.07, "rough_electron_barriers_at_the_semiconductors_upper_and_lower_faces_from_the_field_in_its_middle_eV": [1.12, 0.86], "k_mesh": [4, 4, 1], "largest_force_eV_per_angstrom": 0.058, "relaxation_settled": true, "thickest_mixed_layer_angstrom": 1.0, "contact_atoms": 59, "contact_atoms_over_3.6_angstrom_from_the_semiconductors": 34, "structure_from_the_learned_potential": {"lattice_angstrom": [[8.015, 0.0, 0.0], [0.0, 8.015, 0.0], [-3.572, 1.42, 38.762]], "species": ["Ge", "Ge", "Ge", "Ge", "Rh", "Rh", "Rh", "Rh", "Rh", "Rh", "Ge", "Ge", "Rh", "Rh", "Ge", "Ge", "Rh", "Rh", "Zn", "Zn", "Se", "Se", "Se", "Se", "Zn", "Zn", "Zn", "Zn", "Se", "Se", "Se", "Se", "Zn", "Zn", "Zn", "Zn", "Se", "Se", "Se", "Se", "Zn", "Zn", "Zn", "Zn", "Se", "Se", "Se", "Se", "Zn", "Zn", "Zn", "Zn", "Se", "Se", "Se", "Se", "Zn", "Zn", "Zn", "Zn", "Se", "Se", "Se", "Se", "Zn", "Zn", "Zn", "Zn", "Se", "Se", "Se", "Se", "Zn", "Zn", "Zn", "Zn", "Se", "Se", "Se", "Se", "Zn", "Zn", "Zn", "Zn", "Se", "Se", "Se", "Se", "Rh", "Rh", "Rh", "Zn", "Se", "Rh", "Rh", "Ge", "Ge", "Rh", "Rh", "Ge", "Ge", "Rh", "Rh", "Rh", "Rh", "Rh", "Rh", "Ge", "Ge", "Ge", "Ge", "Rh", "Rh", "Rh", "Rh", "Rh", "Rh", "Rh", "Rh", "Ge", "Ge", "Ge", "Ge", "Rh", "Rh", "Rh", "Rh", "Rh", "Rh", "Rh", "Rh"], "cartesian_positions_angstrom": [[4.064, 6.014, -16.478], [4.052, 2.007, -16.476], [0.048, 8.016, -16.282], [0.048, 4.011, -16.275], [2.603, 4.017, -16.072], [2.603, -0.005, -16.074], [5.558, 4.011, -15.076], [5.558, 0.004, -15.077], [0.828, 2.006, -14.889], [0.826, 6.015, -14.884], [6.536, 6.015, -14.088], [6.538, 2.007, -14.089], [3.568, 6.013, -14.033], [3.567, 2.006, -14.036], [2.052, 8.019, -13.725], [2.053, 4.01, -13.724], [7.736, 4.01, -13.003], [7.736, 8.018, -13.003], [4.816, 8.017, -12.656], [4.816, 4.008, -12.656], [7.989, 2.006, -11.388], [7.988, 6.013, -11.389], [4.062, 6.012, -11.312], [4.063, 2.004, -11.31], [1.979, 6.01, -9.97], [1.979, 2.003, -9.97], [6.096, 6.011, -9.867], [6.096, 2.004, -9.867], [1.998, 8.014, -8.545], [1.998, 4.007, -8.545], [6.013, 8.014, -8.477], [6.013, 4.008, -8.477], [3.987, 4.008, -7.084], [3.987, 0.001, -7.084], [0.017, 4.008, -7.075], [0.017, 0.001, -7.075], [4.001, 6.012, -5.676], [4.001, 2.004, -5.676], [0.005, 6.012, -5.669], [0.005, 2.004, -5.669], [6.011, 2.004, -4.25], [6.011, 6.011, -4.25], [2.004, 2.004, -4.25], [2.004, 6.011, -4.25], [6.011, 4.007, -2.834], [6.011, 8.014, -2.834], [2.004, 4.007, -2.834], [2.004, 8.014, -2.834], [0.0, 8.014, -1.417], [0.0, 4.007, -1.417], [4.007, 8.014, -1.417], [4.007, 4.007, -1.417], [0.0, 2.004, 0.0], [0.0, 6.011, 0.0], [4.007, 2.004, 0.0], [4.007, 6.011, 0.0], [2.004, 6.011, 1.417], [2.004, 2.004, 1.417], [6.011, 6.011, 1.417], [6.011, 2.004, 1.417], [2.004, 8.014, 2.834], [2.004, 4.007, 2.834], [6.011, 8.014, 2.834], [6.011, 4.007, 2.834], [4.007, 4.007, 4.25], [4.007, 8.014, 4.25], [0.0, 4.007, 4.25], [0.0, 0.0, 4.25], [4.019, 6.002, 5.665], [4.018, 2.014, 5.677], [-0.014, 6.0, 5.662], [-0.018, 2.013, 5.664], [2.002, 5.983, 7.053], [1.993, 2.073, 7.059], [6.011, 5.986, 7.105], [6.016, 2.002, 7.118], [1.971, 0.018, 8.374], [6.007, 7.99, 8.516], [2.007, 4.034, 8.553], [6.021, 3.998, 8.578], [3.91, 7.948, 9.806], [0.054, 7.965, 9.861], [4.011, 3.979, 10.008], [0.012, 4.054, 10.006], [0.093, 1.958, 11.295], [3.906, 6.056, 11.336], [3.919, 1.853, 11.316], [0.073, 6.112, 11.436], [6.054, 1.714, 12.646], [1.991, 1.639, 12.848], [2.009, 5.633, 12.868], [5.256, 7.316, 13.189], [5.645, 3.978, 13.328], [7.921, 7.515, 13.596], [0.02, 3.431, 14.041], [2.531, 7.572, 14.171], [2.569, 3.541, 14.177], [4.12, 1.395, 14.674], [4.088, 5.46, 14.734], [7.106, 5.601, 14.813], [6.894, 1.363, 14.865], [1.256, 1.331, 15.542], [1.357, 5.482, 15.581], [5.84, 3.472, 15.753], [5.871, 7.4, 15.798], [3.044, 7.435, 16.632], [3.009, 3.379, 16.615], [0.493, 7.444, 16.99], [0.484, 3.426, 16.857], [4.422, 5.412, 17.202], [4.454, 1.43, 17.152], [7.093, 5.415, 17.421], [7.047, 1.462, 17.421], [1.924, 5.431, 18.27], [1.897, 1.407, 18.262], [5.24, 7.429, 18.462], [5.226, 3.432, 18.462], [0.114, 7.439, 19.391], [0.13, 3.427, 19.325], [2.724, 7.437, 19.529], [2.702, 3.42, 19.536], [6.733, 5.426, 19.886], [6.731, 1.431, 19.896], [4.127, 5.427, 20.076], [4.126, 1.426, 20.068], [1.27, 5.418, 20.969], [1.272, 1.435, 20.968], [5.875, 7.432, 21.136], [5.899, 3.429, 21.136], [3.067, 7.433, 21.999], [3.071, 3.426, 22.004]]}, "structure_relaxed_in_r2scan": {"lattice_angstrom": [[8.015, 0.0, 0.0], [0.0, 8.015, 0.0], [-3.589, 1.444, 38.707]], "species": ["Ge", "Ge", "Ge", "Ge", "Rh", "Rh", "Rh", "Rh", "Rh", "Rh", "Ge", "Ge", "Rh", "Rh", "Ge", "Ge", "Rh", "Rh", "Zn", "Zn", "Se", "Se", "Se", "Se", "Zn", "Zn", "Zn", "Zn", "Se", "Se", "Se", "Se", "Zn", "Zn", "Zn", "Zn", "Se", "Se", "Se", "Se", "Zn", "Zn", "Zn", "Zn", "Se", "Se", "Se", "Se", "Zn", "Zn", "Zn", "Zn", "Se", "Se", "Se", "Se", "Zn", "Zn", "Zn", "Zn", "Se", "Se", "Se", "Se", "Zn", "Zn", "Zn", "Zn", "Se", "Se", "Se", "Se", "Zn", "Zn", "Zn", "Zn", "Se", "Se", "Se", "Se", "Zn", "Zn", "Zn", "Zn", "Se", "Se", "Se", "Se", "Rh", "Rh", "Rh", "Zn", "Se", "Rh", "Rh", "Ge", "Ge", "Rh", "Rh", "Ge", "Ge", "Rh", "Rh", "Rh", "Rh", "Rh", "Rh", "Ge", "Ge", "Ge", "Ge", "Rh", "Rh", "Rh", "Rh", "Rh", "Rh", "Rh", "Rh", "Ge", "Ge", "Ge", "Ge", "Rh", "Rh", "Rh", "Rh", "Rh", "Rh", "Rh", "Rh"], "cartesian_positions_angstrom": [[4.078, 6.013, -16.449], [4.085, 2.007, -16.443], [0.068, 8.017, -16.247], [0.068, 4.013, -16.239], [2.628, 4.008, -16.072], [2.628, 0.002, -16.066], [5.563, 4.009, -15.06], [5.566, 0.004, -15.062], [0.86, 2.008, -14.873], [0.858, 6.015, -14.874], [6.556, 6.013, -14.116], [6.557, 2.007, -14.118], [3.583, 6.014, -14.03], [3.584, 2.003, -14.029], [2.078, 8.017, -13.706], [2.081, 4.01, -13.71], [7.76, 4.012, -13.012], [7.756, 8.018, -13.01], [4.811, 8.017, -12.646], [4.81, 4.01, -12.646], [7.974, 2.007, -11.394], [7.972, 6.014, -11.394], [4.052, 6.014, -11.297], [4.052, 2.007, -11.296], [1.952, 6.013, -9.975], [1.953, 2.006, -9.975], [6.092, 6.012, -9.874], [6.093, 2.006, -9.874], [1.989, 8.016, -8.544], [1.989, 4.009, -8.544], [6.012, 8.016, -8.475], [6.012, 4.009, -8.475], [3.982, 4.008, -7.095], [3.982, 0.001, -7.095], [0.013, 4.008, -7.08], [0.013, 0.001, -7.08], [4.0, 6.012, -5.676], [4.0, 2.005, -5.676], [0.005, 6.012, -5.667], [0.005, 2.005, -5.667], [6.011, 2.004, -4.25], [6.011, 6.011, -4.25], [2.004, 2.004, -4.25], [2.004, 6.011, -4.25], [6.011, 4.007, -2.834], [6.011, 8.014, -2.834], [2.004, 4.007, -2.834], [2.004, 8.014, -2.834], [0.0, 8.014, -1.417], [0.0, 4.007, -1.417], [4.007, 8.014, -1.417], [4.007, 4.007, -1.417], [0.0, 2.004, 0.0], [0.0, 6.011, 0.0], [4.007, 2.004, 0.0], [4.007, 6.011, 0.0], [2.004, 6.011, 1.417], [2.004, 2.004, 1.417], [6.011, 6.011, 1.417], [6.011, 2.004, 1.417], [2.004, 8.014, 2.834], [2.004, 4.007, 2.834], [6.011, 8.014, 2.834], [6.011, 4.007, 2.834], [4.007, 4.007, 4.25], [4.007, 8.014, 4.25], [0.0, 4.007, 4.25], [0.0, 0.0, 4.25], [4.028, 6.003, 5.666], [4.026, 2.012, 5.676], [-0.005, 5.998, 5.653], [-0.004, 2.01, 5.662], [2.006, 5.974, 7.05], [2.004, 2.059, 7.07], [6.028, 5.987, 7.102], [6.028, 1.996, 7.117], [1.973, -0.001, 8.384], [6.031, 7.986, 8.506], [2.019, 4.028, 8.54], [6.049, 3.996, 8.558], [3.931, 7.847, 9.79], [0.057, 7.981, 9.892], [4.04, 3.922, 9.983], [0.028, 4.074, 10.008], [0.14, 2.003, 11.34], [3.998, 5.983, 11.332], [3.944, 1.789, 11.23], [0.108, 6.124, 11.46], [6.094, 1.54, 12.574], [2.064, 1.644, 12.865], [2.063, 5.687, 12.867], [5.248, 7.242, 13.209], [5.233, 3.588, 13.546], [7.922, 7.454, 13.639], [-0.145, 3.395, 13.833], [2.53, 7.603, 14.217], [2.36, 3.592, 14.212], [4.179, 1.517, 14.706], [4.061, 5.47, 14.814], [6.986, 5.53, 14.778], [6.897, 1.348, 14.86], [1.217, 1.396, 15.528], [1.241, 5.48, 15.552], [5.936, 3.499, 15.84], [5.888, 7.405, 15.818], [3.041, 7.482, 16.622], [2.961, 3.421, 16.614], [0.5, 7.465, 16.971], [0.463, 3.458, 16.934], [4.381, 5.449, 17.243], [4.402, 1.464, 17.2], [7.087, 5.468, 17.466], [7.061, 1.454, 17.442], [1.9, 5.467, 18.248], [1.869, 1.437, 18.254], [5.228, 7.466, 18.445], [5.214, 3.459, 18.452], [0.121, 7.46, 19.386], [0.123, 3.452, 19.371], [2.721, 7.462, 19.504], [2.704, 3.451, 19.504], [6.744, 5.452, 19.912], [6.746, 1.449, 19.909], [4.103, 5.456, 20.058], [4.098, 1.451, 20.049], [1.289, 5.449, 20.944], [1.286, 1.452, 20.947], [5.872, 7.462, 21.1], [5.875, 3.445, 21.103], [3.071, 7.456, 21.972], [3.079, 3.452, 21.972]]}}, {"contact_face": "(011)", "contact_strains_percent": [3.2, -0.9], "area_angstrom2": 96.3, "formula": "Ge32Rh59Se54Zn48", "electron_barrier_eV": 1.18, "hole_barrier_eV": 1.11, "interface_energy_J_per_m2": 1.31, "k_mesh": [6, 2, 1], "largest_force_eV_per_angstrom": 0.069, "relaxation_settled": true, "thickest_mixed_layer_angstrom": 0.0, "contact_atoms": 91, "contact_atoms_over_3.6_angstrom_from_the_semiconductors": 67, "structure_from_the_learned_potential": {"lattice_angstrom": [[4.007, 4.007, 0.0], [-12.022, 12.022, 0.0], [-3.107, 6.469, 38.593]], "species": ["Rh", "Rh", "Rh", "Rh", "Rh", "Rh", "Rh", "Rh", "Ge", "Ge", "Ge", "Ge", "Ge", "Ge", "Ge", "Ge", "Rh", "Rh", "Rh", "Rh", "Rh", "Rh", "Rh", "Se", "Se", "Se", "Se", "Se", "Se", "Zn", "Zn", "Zn", "Zn", "Zn", "Zn", "Se", "Se", "Se", "Se", "Se", "Se", "Zn", "Zn", "Zn", "Zn", "Zn", "Zn", "Se", "Se", "Se", "Se", "Se", "Se", "Zn", "Zn", "Zn", "Zn", "Zn", "Zn", "Se", "Se", "Se", "Se", "Se", "Se", "Zn", "Zn", "Zn", "Zn", "Zn", "Zn", "Se", "Se", "Se", "Se", "Se", "Se", "Zn", "Zn", "Zn", "Zn", "Zn", "Zn", "Se", "Se", "Se", "Se", "Se", "Se", "Zn", "Zn", "Zn", "Zn", "Zn", "Zn", "Se", "Se", "Se", "Se", "Se", "Se", "Zn", "Zn", "Zn", "Zn", "Zn", "Zn", "Se", "Se", "Se", "Se", "Se", "Se", "Zn", "Zn", "Zn", "Zn", "Zn", "Zn", "Se", "Se", "Se", "Se", "Se", "Se", "Rh", "Rh", "Rh", "Rh", "Ge", "Ge", "Ge", "Ge", "Ge", "Ge", "Ge", "Ge", "Rh", "Rh", "Rh", "Rh", "Rh", "Rh", "Rh", "Rh", "Rh", "Rh", "Rh", "Rh", "Rh", "Rh", "Rh", "Rh", "Ge", "Ge", "Ge", "Ge", "Ge", "Ge", "Ge", "Ge", "Rh", "Rh", "Rh", "Rh", "Rh", "Rh", "Rh", "Rh", "Rh", "Rh", "Rh", "Rh", "Rh", "Rh", "Rh", "Rh", "Ge", "Ge", "Ge", "Ge", "Ge", "Ge", "Ge", "Ge", "Rh", "Rh", "Rh", "Rh", "Rh", "Rh", "Rh", "Rh"], "cartesian_positions_angstrom": [[-3.727, 6.939, -15.805], [-9.882, 12.931, -15.769], [-4.503, 12.187, -15.768], [1.468, 6.169, -15.706], [-4.823, 9.493, -14.991], [-7.021, 13.291, -14.898], [-1.025, 7.122, -14.844], [1.283, 3.449, -14.813], [-0.316, 1.516, -14.76], [-6.209, 7.567, -14.765], [-3.049, 4.633, -14.651], [-9.258, 10.868, -14.584], [-2.873, 8.347, -13.88], [-9.029, 14.13, -13.82], [0.148, 5.322, -13.711], [-5.94, 11.473, -13.727], [-4.962, 5.734, -13.607], [-7.453, 9.557, -13.527], [-1.208, 3.351, -13.444], [-11.37, 11.796, -13.297], [-3.744, 10.935, -13.032], [-8.111, 12.081, -12.693], [-4.732, 8.233, -12.474], [0.016, 1.857, -11.69], [0.107, 6.387, -11.48], [-7.88, 14.146, -11.331], [-4.142, 6.166, -11.336], [-8.01, 10.106, -11.211], [-4.057, 9.955, -10.901], [1.949, 2.084, -10.121], [-1.932, 5.974, -10.13], [2.084, 5.913, -10.115], [-5.985, 14.005, -9.81], [-6.141, 10.047, -9.688], [-5.934, 5.954, -9.718], [-1.951, 3.969, -8.671], [-10.028, 12.115, -8.581], [1.99, 4.002, -8.592], [-1.962, 7.882, -8.49], [-6.042, 12.071, -8.359], [-6.024, 7.995, -8.365], [-0.008, 4.013, -7.152], [3.994, 4.045, -7.145], [-3.915, 3.951, -7.144], [-3.958, 7.967, -7.046], [-8.101, 12.094, -7.047], [-4.018, 12.024, -6.976], [-8.026, 10.065, -5.651], [-8.025, 14.092, -5.665], [-3.995, 5.946, -5.678], [-4.003, 9.983, -5.644], [-0.007, 2.021, -5.697], [0.014, 5.989, -5.686], [-2.004, 10.018, -4.25], [-6.011, 10.018, -4.25], [2.004, 6.011, -4.25], [-2.004, 6.011, -4.25], [-6.011, 14.025, -4.25], [2.004, 2.004, -4.25], [-6.011, 8.014, -2.834], [-6.011, 12.022, -2.834], [-2.004, 4.007, -2.834], [-2.004, 8.014, -2.834], [-10.018, 12.022, -2.834], [2.004, 4.007, -2.834], [0.0, 8.014, -1.417], [-4.007, 8.014, -1.417], [4.007, 4.007, -1.417], [0.0, 4.007, -1.417], [-4.007, 12.022, -1.417], [-8.014, 12.022, -1.417], [-4.007, 6.011, 0.0], [-4.007, 10.018, 0.0], [0.0, 2.004, 0.0], [0.0, 6.011, 0.0], [-8.014, 10.018, 0.0], [-8.014, 14.025, 0.0], [2.004, 6.011, 1.417], [-2.004, 6.011, 1.417], [-6.011, 14.025, 1.417], [2.004, 2.004, 1.417], [-2.004, 10.018, 1.417], [-6.011, 10.018, 1.417], [-2.004, 4.007, 2.834], [-2.004, 8.014, 2.834], [-10.018, 12.022, 2.834], [2.004, 4.007, 2.834], [-6.011, 8.014, 2.834], [-6.011, 12.022, 2.834], [4.007, 4.007, 4.25], [0.0, 4.007, 4.25], [-4.007, 12.022, 4.25], [-8.014, 12.022, 4.25], [0.0, 8.014, 4.25], [-4.007, 8.014, 4.25], [0.012, 1.998, 5.657], [-0.013, 6.01, 5.656], [-7.993, 10.022, 5.679], [-7.976, 14.027, 5.66], [-4.067, 6.011, 5.677], [-4.01, 10.013, 5.672], [-2.038, 6.012, 7.038], [-9.984, 14.0, 7.048], [2.004, 5.983, 7.053], [-9.991, 10.072, 7.104], [-5.987, 9.991, 7.114], [-2.052, 10.02, 7.15], [-2.012, 4.001, 8.423], [2.011, 3.969, 8.459], [-5.965, 12.043, 8.472], [-2.086, 7.963, 8.53], [-9.983, 12.073, 8.554], [-6.059, 8.016, 8.606], [-0.01, 7.967, 9.81], [-0.024, 3.939, 9.844], [-0.04, 0.109, 9.907], [-7.91, 12.061, 9.925], [-8.095, 8.274, 10.027], [-4.054, 7.848, 10.036], [0.208, 5.953, 11.209], [-4.014, 10.057, 11.287], [-7.614, 14.15, 11.319], [-0.059, 2.048, 11.381], [-4.081, 5.759, 11.405], [-7.969, 10.234, 11.5], [-1.758, 4.913, 12.511], [-2.169, 9.293, 12.686], [-9.917, 11.17, 12.99], [1.999, 5.858, 13.034], [-5.3, 10.139, 13.428], [-8.377, 13.016, 13.405], [0.457, 4.001, 13.444], [-2.276, 7.035, 13.516], [-0.103, 0.553, 14.255], [-2.908, 3.863, 14.363], [-8.808, 9.662, 14.41], [-5.994, 6.769, 14.462], [-4.096, 8.316, 14.497], [-6.454, 11.94, 14.48], [1.751, 2.148, 14.399], [-0.378, 5.972, 14.635], [-6.654, 9.184, 15.336], [-7.479, 14.425, 15.293], [-1.374, 8.508, 15.391], [-0.715, 3.117, 15.399], [-4.154, 10.845, 15.71], [-9.033, 11.899, 15.665], [1.827, 4.694, 15.691], [-2.976, 5.97, 15.745], [-9.194, 9.243, 16.778], [-3.161, 3.243, 16.761], [0.518, 0.89, 16.668], [-5.431, 7.004, 16.792], [2.432, 2.496, 16.757], [-3.521, 8.623, 16.855], [-6.801, 11.314, 16.831], [-0.794, 5.305, 16.909], [-10.242, 11.187, 17.845], [-4.194, 5.192, 17.891], [-7.415, 7.999, 17.907], [-1.403, 1.929, 17.85], [-7.828, 13.265, 17.906], [-1.778, 7.306, 17.98], [-5.507, 9.581, 17.988], [0.506, 3.524, 17.946], [3.235, 3.753, 18.896], [-2.766, 9.803, 18.95], [-8.007, 10.55, 18.955], [-2.0, 4.537, 18.974], [-10.306, 13.314, 19.24], [-4.297, 7.316, 19.314], [-5.553, 12.074, 19.304], [0.474, 6.049, 19.283], [-10.53, 10.576, 20.214], [-4.529, 4.552, 20.26], [-0.804, 2.288, 20.241], [-6.815, 8.29, 20.294], [1.11, 3.866, 20.352], [-4.905, 9.886, 20.368], [-8.083, 12.67, 20.323], [-2.099, 6.651, 20.357], [-11.524, 12.554, 21.297], [-5.541, 6.52, 21.398], [-8.756, 9.313, 21.389], [-2.758, 3.293, 21.376], [-9.123, 14.628, 21.438], [-3.142, 8.622, 21.482], [-6.818, 10.903, 21.543], [-0.823, 4.892, 21.529], [1.838, 5.13, 22.502], [-4.095, 11.073, 22.537], [-9.313, 11.892, 22.446], [-3.357, 5.875, 22.47]]}, "structure_relaxed_in_r2scan": {"lattice_angstrom": [[4.007, 4.007, 0.0], [-12.022, 12.022, 0.0], [-3.084, 6.44, 38.59]], "species": ["Rh", "Rh", "Rh", "Rh", "Rh", "Rh", "Rh", "Rh", "Ge", "Ge", "Ge", "Ge", "Ge", "Ge", "Ge", "Ge", "Rh", "Rh", "Rh", "Rh", "Rh", "Rh", "Rh", "Se", "Se", "Se", "Se", "Se", "Se", "Zn", "Zn", "Zn", "Zn", "Zn", "Zn", "Se", "Se", "Se", "Se", "Se", "Se", "Zn", "Zn", "Zn", "Zn", "Zn", "Zn", "Se", "Se", "Se", "Se", "Se", "Se", "Zn", "Zn", "Zn", "Zn", "Zn", "Zn", "Se", "Se", "Se", "Se", "Se", "Se", "Zn", "Zn", "Zn", "Zn", "Zn", "Zn", "Se", "Se", "Se", "Se", "Se", "Se", "Zn", "Zn", "Zn", "Zn", "Zn", "Zn", "Se", "Se", "Se", "Se", "Se", "Se", "Zn", "Zn", "Zn", "Zn", "Zn", "Zn", "Se", "Se", "Se", "Se", "Se", "Se", "Zn", "Zn", "Zn", "Zn", "Zn", "Zn", "Se", "Se", "Se", "Se", "Se", "Se", "Zn", "Zn", "Zn", "Zn", "Zn", "Zn", "Se", "Se", "Se", "Se", "Se", "Se", "Rh", "Rh", "Rh", "Rh", "Ge", "Ge", "Ge", "Ge", "Ge", "Ge", "Ge", "Ge", "Rh", "Rh", "Rh", "Rh", "Rh", "Rh", "Rh", "Rh", "Rh", "Rh", "Rh", "Rh", "Rh", "Rh", "Rh", "Rh", "Ge", "Ge", "Ge", "Ge", "Ge", "Ge", "Ge", "Ge", "Rh", "Rh", "Rh", "Rh", "Rh", "Rh", "Rh", "Rh", "Rh", "Rh", "Rh", "Rh", "Rh", "Rh", "Rh", "Rh", "Ge", "Ge", "Ge", "Ge", "Ge", "Ge", "Ge", "Ge", "Rh", "Rh", "Rh", "Rh", "Rh", "Rh", "Rh", "Rh"], "cartesian_positions_angstrom": [[-3.69, 6.958, -15.817], [-9.904, 12.925, -15.741], [-4.473, 12.149, -15.768], [1.477, 6.182, -15.662], [-4.785, 9.468, -14.992], [-7.016, 13.31, -14.903], [-1.0, 7.162, -14.883], [1.277, 3.456, -14.81], [-0.315, 1.499, -14.773], [-6.202, 7.565, -14.76], [-3.025, 4.658, -14.685], [-9.24, 10.877, -14.567], [-2.842, 8.344, -13.838], [-9.029, 14.122, -13.819], [0.113, 5.348, -13.713], [-5.965, 11.442, -13.76], [-4.932, 5.75, -13.635], [-7.492, 9.548, -13.534], [-1.178, 3.345, -13.438], [-11.372, 11.78, -13.336], [-3.759, 10.932, -13.041], [-8.095, 12.08, -12.671], [-4.739, 8.228, -12.489], [0.01, 1.863, -11.678], [0.102, 6.386, -11.461], [-7.894, 14.154, -11.302], [-4.171, 6.162, -11.333], [-7.988, 10.1, -11.19], [-4.07, 9.934, -10.899], [1.942, 2.087, -10.12], [-1.945, 5.982, -10.134], [2.084, 5.917, -10.119], [-5.982, 14.005, -9.812], [-6.137, 10.05, -9.666], [-5.945, 5.94, -9.71], [-1.955, 3.974, -8.668], [-10.034, 12.117, -8.574], [1.99, 4.009, -8.585], [-1.968, 7.871, -8.476], [-6.04, 12.076, -8.344], [-6.032, 7.985, -8.357], [-0.014, 4.019, -7.154], [3.991, 4.047, -7.146], [-3.913, 3.948, -7.147], [-3.963, 7.961, -7.044], [-8.107, 12.097, -7.049], [-4.018, 12.021, -6.968], [-8.026, 10.067, -5.648], [-8.026, 14.094, -5.663], [-3.995, 5.941, -5.674], [-4.004, 9.98, -5.64], [-0.006, 2.025, -5.698], [0.014, 5.987, -5.683], [-2.004, 10.018, -4.25], [-6.011, 10.018, -4.25], [2.004, 6.011, -4.25], [-2.004, 6.011, -4.25], [-6.011, 14.025, -4.25], [2.004, 2.004, -4.25], [-6.011, 8.014, -2.834], [-6.011, 12.022, -2.834], [-2.004, 4.007, -2.834], [-2.004, 8.014, -2.834], [-10.018, 12.022, -2.834], [2.004, 4.007, -2.834], [0.0, 8.014, -1.417], [-4.007, 8.014, -1.417], [4.007, 4.007, -1.417], [0.0, 4.007, -1.417], [-4.007, 12.022, -1.417], [-8.014, 12.022, -1.417], [-4.007, 6.011, 0.0], [-4.007, 10.018, 0.0], [0.0, 2.004, 0.0], [0.0, 6.011, 0.0], [-8.014, 10.018, 0.0], [-8.014, 14.025, 0.0], [2.004, 6.011, 1.417], [-2.004, 6.011, 1.417], [-6.011, 14.025, 1.417], [2.004, 2.004, 1.417], [-2.004, 10.018, 1.417], [-6.011, 10.018, 1.417], [-2.004, 4.007, 2.834], [-2.004, 8.014, 2.834], [-10.018, 12.022, 2.834], [2.004, 4.007, 2.834], [-6.011, 8.014, 2.834], [-6.011, 12.022, 2.834], [4.007, 4.007, 4.25], [0.0, 4.007, 4.25], [-4.007, 12.022, 4.25], [-8.014, 12.022, 4.25], [0.0, 8.014, 4.25], [-4.007, 8.014, 4.25], [0.007, 1.996, 5.656], [-0.013, 6.011, 5.654], [-7.997, 10.022, 5.677], [-7.987, 14.027, 5.658], [-4.066, 6.011, 5.678], [-4.011, 10.012, 5.67], [-2.037, 6.015, 7.041], [-9.994, 13.993, 7.051], [1.999, 5.976, 7.058], [-10.0, 10.066, 7.1], [-5.991, 9.988, 7.11], [-2.056, 10.021, 7.15], [-2.011, 3.997, 8.418], [1.998, 3.96, 8.459], [-5.981, 12.039, 8.459], [-2.09, 7.967, 8.522], [-10.001, 12.062, 8.548], [-6.068, 8.016, 8.591], [-0.015, 7.969, 9.805], [-0.035, 3.913, 9.86], [-0.058, 0.102, 9.907], [-7.926, 12.046, 9.915], [-8.11, 8.269, 10.016], [-4.069, 7.827, 10.024], [0.203, 5.947, 11.187], [-4.062, 10.058, 11.252], [-7.664, 14.124, 11.319], [-0.077, 2.018, 11.404], [-4.082, 5.768, 11.394], [-7.991, 10.216, 11.475], [-1.772, 4.966, 12.51], [-2.223, 9.285, 12.675], [-9.937, 11.127, 12.975], [1.96, 5.888, 13.068], [-5.269, 10.18, 13.436], [-8.394, 12.992, 13.411], [0.434, 4.043, 13.461], [-2.298, 7.042, 13.538], [-0.137, 0.61, 14.283], [-2.939, 3.908, 14.362], [-8.756, 9.677, 14.41], [-5.951, 6.776, 14.437], [-4.103, 8.337, 14.511], [-6.423, 11.983, 14.511], [1.742, 2.174, 14.376], [-0.382, 5.997, 14.662], [-6.614, 9.227, 15.331], [-7.492, 14.468, 15.256], [-1.38, 8.531, 15.372], [-0.749, 3.142, 15.392], [-4.102, 10.864, 15.717], [-9.021, 11.885, 15.649], [1.827, 4.693, 15.736], [-2.96, 5.956, 15.783], [-9.193, 9.254, 16.775], [-3.173, 3.245, 16.767], [0.531, 0.93, 16.68], [-5.415, 7.011, 16.789], [2.456, 2.496, 16.743], [-3.505, 8.627, 16.861], [-6.794, 11.308, 16.837], [-0.779, 5.294, 16.934], [-10.237, 11.207, 17.822], [-4.189, 5.19, 17.903], [-7.397, 8.013, 17.886], [-1.419, 1.924, 17.856], [-7.805, 13.275, 17.906], [-1.758, 7.313, 18.0], [-5.484, 9.588, 18.004], [0.498, 3.485, 17.958], [3.232, 3.756, 18.892], [-2.759, 9.812, 18.95], [-8.004, 10.565, 18.933], [-2.005, 4.542, 18.987], [-10.284, 13.309, 19.252], [-4.292, 7.281, 19.315], [-5.519, 12.09, 19.285], [0.497, 6.027, 19.294], [-10.518, 10.571, 20.186], [-4.55, 4.534, 20.267], [-0.798, 2.288, 20.248], [-6.774, 8.306, 20.259], [1.13, 3.844, 20.353], [-4.866, 9.895, 20.364], [-8.066, 12.661, 20.315], [-2.095, 6.633, 20.366], [-11.514, 12.542, 21.292], [-5.539, 6.524, 21.406], [-8.73, 9.312, 21.354], [-2.77, 3.284, 21.376], [-9.08, 14.613, 21.437], [-3.131, 8.612, 21.485], [-6.787, 10.895, 21.503], [-0.815, 4.865, 21.542], [1.829, 5.12, 22.499], [-4.074, 11.088, 22.504], [-9.289, 11.893, 22.425], [-3.344, 5.836, 22.439]]}}, {"contact_face": "(001)", "contact_strains_percent": [6.0, 3.2], "area_angstrom2": 96.3, "formula": "Ge40Rh74Se54Zn48", "electron_barrier_eV": 1.25, "hole_barrier_eV": 1.04, "interface_energy_J_per_m2": 1.16, "k_mesh": [6, 2, 1], "largest_force_eV_per_angstrom": 0.045, "relaxation_settled": true, "thickest_mixed_layer_angstrom": 0.0, "contact_atoms": 114, "contact_atoms_over_3.6_angstrom_from_the_semiconductors": 92, "structure_from_the_learned_potential": {"lattice_angstrom": [[4.007, 4.007, 0.0], [-12.022, 12.022, 0.0], [3.161, 0.173, 42.639]], "species": ["Rh", "Rh", "Rh", "Rh", "Ge", "Ge", "Ge", "Ge", "Rh", "Rh", "Rh", "Rh", "Rh", "Ge", "Ge", "Rh", "Rh", "Ge", "Ge", "Rh", "Rh", "Se", "Se", "Se", "Se", "Se", "Se", "Zn", "Zn", "Zn", "Zn", "Zn", "Zn", "Se", "Se", "Se", "Se", "Se", "Se", "Zn", "Zn", "Zn", "Zn", "Zn", "Zn", "Se", "Se", "Se", "Se", "Se", "Se", "Zn", "Zn", "Zn", "Zn", "Zn", "Zn", "Se", "Se", "Se", "Se", "Se", "Se", "Zn", "Zn", "Zn", "Zn", "Zn", "Zn", "Se", "Se", "Se", "Se", "Se", "Se", "Zn", "Zn", "Zn", "Zn", "Zn", "Zn", "Se", "Se", "Se", "Se", "Se", "Se", "Zn", "Zn", "Zn", "Zn", "Zn", "Zn", "Se", "Se", "Se", "Se", "Se", "Se", "Zn", "Zn", "Zn", "Zn", "Zn", "Zn", "Se", "Se", "Se", "Se", "Se", "Se", "Zn", "Zn", "Zn", "Zn", "Zn", "Zn", "Se", "Se", "Se", "Se", "Se", "Se", "Rh", "Rh", "Ge", "Ge", "Rh", "Rh", "Ge", "Ge", "Rh", "Rh", "Rh", "Rh", "Rh", "Ge", "Ge", "Ge", "Ge", "Rh", "Rh", "Rh", "Rh", "Rh", "Rh", "Rh", "Rh", "Ge", "Ge", "Ge", "Ge", "Rh", "Rh", "Rh", "Rh", "Rh", "Rh", "Rh", "Rh", "Ge", "Ge", "Ge", "Ge", "Rh", "Rh", "Rh", "Rh", "Rh", "Rh", "Rh", "Rh", "Ge", "Ge", "Ge", "Ge", "Rh", "Rh", "Rh", "Rh", "Rh", "Rh", "Rh", "Rh", "Ge", "Ge", "Ge", "Ge", "Rh", "Rh", "Rh", "Rh", "Rh", "Rh", "Rh", "Rh", "Ge", "Ge", "Ge", "Ge", "Rh", "Rh", "Rh", "Rh", "Rh", "Rh", "Rh", "Rh", "Ge", "Ge", "Ge", "Ge", "Rh", "Rh", "Rh", "Rh"], "cartesian_positions_angstrom": [[-6.955, 7.452, -15.606], [-3.942, 4.422, -15.536], [-9.913, 10.444, -15.531], [-0.954, 1.364, -15.448], [0.685, 5.755, -14.866], [-8.438, 15.004, -14.809], [-2.279, 8.695, -14.714], [-5.443, 11.969, -14.734], [-10.102, 13.238, -14.699], [-4.158, 7.106, -14.575], [-1.173, 4.111, -14.597], [-7.223, 10.277, -14.571], [-4.178, 9.868, -13.718], [-5.987, 8.357, -13.61], [0.199, 2.435, -13.605], [-1.017, 6.751, -13.553], [-7.41, 13.094, -13.552], [-3.022, 5.214, -13.447], [-9.087, 11.327, -13.338], [-11.418, 11.751, -12.757], [-8.139, 8.354, -12.702], [-0.086, 5.75, -11.471], [-3.962, 6.235, -11.429], [-4.041, 10.316, -11.333], [0.049, 1.694, -11.293], [-7.892, 13.926, -11.268], [-8.094, 10.198, -11.134], [1.846, 6.049, -10.064], [-1.978, 9.977, -10.026], [-1.955, 6.029, -9.995], [-9.959, 14.009, -9.921], [-5.99, 10.069, -9.878], [-6.014, 13.986, -9.71], [1.988, 4.03, -8.573], [-5.976, 7.999, -8.558], [-2.015, 3.994, -8.574], [-1.994, 8.026, -8.551], [-10.028, 12.055, -8.424], [-6.004, 11.988, -8.364], [-0.021, 4.007, -7.133], [-3.994, 4.002, -7.121], [-3.982, 8.002, -7.109], [3.951, 4.047, -7.081], [-7.941, 7.994, -7.064], [-8.034, 12.026, -7.002], [-8.01, 9.996, -5.648], [-8.021, 14.06, -5.656], [-4.004, 6.001, -5.683], [-3.997, 9.995, -5.666], [-0.009, 2.03, -5.668], [-0.004, 6.006, -5.689], [-2.004, 10.018, -4.25], [-6.011, 10.018, -4.25], [2.004, 6.011, -4.25], [-2.004, 6.011, -4.25], [-6.011, 14.025, -4.25], [2.004, 2.004, -4.25], [-6.011, 8.014, -2.834], [-6.011, 12.022, -2.834], [-2.004, 4.007, -2.834], [-2.004, 8.014, -2.834], [-10.018, 12.022, -2.834], [2.004, 4.007, -2.834], [0.0, 8.014, -1.417], [-4.007, 8.014, -1.417], [4.007, 4.007, -1.417], [0.0, 4.007, -1.417], [-4.007, 12.022, -1.417], [-8.014, 12.022, -1.417], [-4.007, 6.011, 0.0], [-4.007, 10.018, 0.0], [0.0, 2.004, 0.0], [0.0, 6.011, 0.0], [-8.014, 10.018, 0.0], [-8.014, 14.025, 0.0], [2.004, 6.011, 1.417], [-2.004, 6.011, 1.417], [-6.011, 14.025, 1.417], [2.004, 2.004, 1.417], [-2.004, 10.018, 1.417], [-6.011, 10.018, 1.417], [-2.004, 4.007, 2.834], [-2.004, 8.014, 2.834], [-10.018, 12.022, 2.834], [2.004, 4.007, 2.834], [-6.011, 8.014, 2.834], [-6.011, 12.022, 2.834], [4.007, 4.007, 4.25], [0.0, 4.007, 4.25], [-4.007, 12.022, 4.25], [-8.014, 12.022, 4.25], [0.0, 8.014, 4.25], [-4.007, 8.014, 4.25], [-0.029, 2.012, 5.667], [0.002, 6.015, 5.689], [-7.996, 10.013, 5.649], [-8.053, 14.032, 5.656], [-4.003, 6.006, 5.684], [-3.988, 10.008, 5.667], [-10.025, 10.039, 7.003], [-5.993, 9.946, 7.064], [1.962, 2.063, 7.08], [-1.995, 9.994, 7.111], [-2.002, 5.999, 7.118], [-2.005, 2.025, 7.132], [-5.985, 12.016, 8.366], [-10.059, 12.035, 8.424], [-2.021, 8.003, 8.552], [-1.993, 4.018, 8.57], [-6.001, 7.98, 8.56], [1.975, 4.024, 8.574], [-7.984, 12.027, 9.71], [-4.065, 12.001, 9.879], [-8.004, 15.971, 9.923], [-0.02, 7.962, 9.99], [-3.972, 7.987, 10.028], [-0.044, 4.167, 10.067], [-8.207, 10.098, 11.132], [-7.922, 13.903, 11.271], [0.297, 1.959, 11.292], [-4.312, 10.05, 11.332], [-4.234, 5.956, 11.422], [0.251, 6.097, 11.473], [-6.361, 10.146, 12.697], [-9.758, 13.425, 12.758], [-9.332, 11.094, 13.342], [-3.223, 5.026, 13.451], [-7.09, 13.421, 13.552], [-0.75, 7.034, 13.552], [-0.442, 1.808, 13.606], [-6.363, 7.994, 13.614], [-3.866, 10.189, 13.715], [-8.284, 9.229, 14.57], [-2.112, 3.184, 14.598], [-5.111, 6.166, 14.576], [-11.244, 12.11, 14.698], [-5.966, 11.454, 14.731], [-2.695, 8.291, 14.713], [-9.002, 14.452, 14.81], [0.246, 5.333, 14.866], [0.631, 2.964, 15.451], [-8.446, 11.919, 15.531], [-2.428, 5.949, 15.539], [-5.45, 8.956, 15.606], [-6.449, 13.909, 16.218], [2.506, 4.914, 16.158], [-0.404, 7.91, 16.169], [-3.416, 10.983, 16.237], [-7.934, 9.425, 16.969], [-10.922, 12.419, 17.049], [-1.946, 3.407, 17.006], [-4.929, 6.447, 16.962], [-6.194, 11.164, 17.151], [-9.203, 14.186, 17.19], [-0.219, 5.157, 17.212], [-3.194, 8.204, 17.12], [-8.991, 11.355, 18.228], [0.011, 2.348, 18.188], [-3.0, 5.362, 18.208], [-5.974, 8.379, 18.257], [-7.251, 13.104, 18.394], [1.76, 4.103, 18.382], [-1.261, 7.136, 18.377], [-4.236, 10.128, 18.392], [-4.742, 12.611, 19.144], [-7.759, 15.618, 19.18], [1.258, 6.6, 19.164], [-1.732, 9.611, 19.131], [-6.754, 10.617, 19.854], [-9.767, 13.614, 19.873], [-0.757, 4.582, 19.877], [-3.73, 7.597, 19.836], [-9.266, 11.114, 20.624], [-0.244, 2.102, 20.597], [-3.242, 5.094, 20.617], [-6.255, 8.098, 20.636], [-6.999, 13.377, 20.783], [2.024, 4.367, 20.776], [-0.981, 7.355, 20.787], [-3.992, 10.361, 20.789], [-8.202, 9.162, 21.845], [-11.218, 12.171, 21.868], [-2.197, 3.138, 21.87], [-5.187, 6.152, 21.838], [-5.938, 11.428, 22.014], [-8.952, 14.435, 22.042], [0.065, 5.411, 22.03], [-2.928, 8.417, 21.996], [-8.438, 11.934, 22.775], [0.584, 2.922, 22.758], [-2.429, 5.893, 22.79], [-5.44, 8.919, 22.784], [-6.436, 13.935, 23.463], [2.576, 4.916, 23.48], [-0.438, 7.909, 23.505], [-3.43, 10.915, 23.491], [-7.935, 9.421, 24.238], [-10.956, 12.432, 24.259], [-1.968, 3.432, 24.27], [-4.959, 6.404, 24.238], [-6.18, 11.153, 24.413], [-9.198, 14.175, 24.452], [-0.192, 5.165, 24.438], [-3.207, 8.133, 24.38], [-9.02, 11.371, 25.453], [0.011, 2.387, 25.429], [-3.038, 5.363, 25.519], [-6.0, 8.362, 25.487], [-7.246, 13.085, 25.59], [1.764, 4.111, 25.635], [-1.276, 7.098, 25.677], [-4.25, 10.099, 25.668], [-4.729, 12.626, 26.42], [-7.757, 15.69, 26.48], [1.267, 6.579, 26.475], [-1.804, 9.595, 26.4]]}, "structure_relaxed_in_r2scan": {"lattice_angstrom": [[4.007, 4.007, 0.0], [-12.022, 12.022, 0.0], [3.158, 0.167, 42.627]], "species": ["Rh", "Rh", "Rh", "Rh", "Ge", "Ge", "Ge", "Ge", "Rh", "Rh", "Rh", "Rh", "Rh", "Ge", "Ge", "Rh", "Rh", "Ge", "Ge", "Rh", "Rh", "Se", "Se", "Se", "Se", "Se", "Se", "Zn", "Zn", "Zn", "Zn", "Zn", "Zn", "Se", "Se", "Se", "Se", "Se", "Se", "Zn", "Zn", "Zn", "Zn", "Zn", "Zn", "Se", "Se", "Se", "Se", "Se", "Se", "Zn", "Zn", "Zn", "Zn", "Zn", "Zn", "Se", "Se", "Se", "Se", "Se", "Se", "Zn", "Zn", "Zn", "Zn", "Zn", "Zn", "Se", "Se", "Se", "Se", "Se", "Se", "Zn", "Zn", "Zn", "Zn", "Zn", "Zn", "Se", "Se", "Se", "Se", "Se", "Se", "Zn", "Zn", "Zn", "Zn", "Zn", "Zn", "Se", "Se", "Se", "Se", "Se", "Se", "Zn", "Zn", "Zn", "Zn", "Zn", "Zn", "Se", "Se", "Se", "Se", "Se", "Se", "Zn", "Zn", "Zn", "Zn", "Zn", "Zn", "Se", "Se", "Se", "Se", "Se", "Se", "Rh", "Rh", "Ge", "Ge", "Rh", "Rh", "Ge", "Ge", "Rh", "Rh", "Rh", "Rh", "Rh", "Ge", "Ge", "Ge", "Ge", "Rh", "Rh", "Rh", "Rh", "Rh", "Rh", "Rh", "Rh", "Ge", "Ge", "Ge", "Ge", "Rh", "Rh", "Rh", "Rh", "Rh", "Rh", "Rh", "Rh", "Ge", "Ge", "Ge", "Ge", "Rh", "Rh", "Rh", "Rh", "Rh", "Rh", "Rh", "Rh", "Ge", "Ge", "Ge", "Ge", "Rh", "Rh", "Rh", "Rh", "Rh", "Rh", "Rh", "Rh", "Ge", "Ge", "Ge", "Ge", "Rh", "Rh", "Rh", "Rh", "Rh", "Rh", "Rh", "Rh", "Ge", "Ge", "Ge", "Ge", "Rh", "Rh", "Rh", "Rh", "Rh", "Rh", "Rh", "Rh", "Ge", "Ge", "Ge", "Ge", "Rh", "Rh", "Rh", "Rh"], "cartesian_positions_angstrom": [[-6.956, 7.481, -15.593], [-3.966, 4.426, -15.494], [-9.931, 10.4, -15.509], [-0.956, 1.351, -15.465], [0.697, 5.729, -14.864], [-8.473, 14.997, -14.805], [-2.286, 8.668, -14.698], [-5.441, 11.968, -14.734], [-10.128, 13.212, -14.702], [-4.18, 7.101, -14.554], [-1.158, 4.099, -14.619], [-7.217, 10.273, -14.616], [-4.197, 9.876, -13.758], [-6.018, 8.377, -13.577], [0.166, 2.404, -13.597], [-1.013, 6.699, -13.546], [-7.44, 13.083, -13.576], [-3.005, 5.21, -13.448], [-9.103, 11.297, -13.358], [-11.428, 11.742, -12.749], [-8.17, 8.391, -12.68], [-0.085, 5.758, -11.44], [-3.956, 6.203, -11.411], [-4.042, 10.342, -11.357], [0.043, 1.71, -11.283], [-7.891, 13.903, -11.275], [-8.085, 10.244, -11.097], [1.849, 6.066, -10.057], [-1.979, 9.981, -10.04], [-1.958, 6.029, -9.974], [-9.944, 14.008, -9.918], [-5.973, 10.062, -9.877], [-6.011, 13.979, -9.708], [1.984, 4.032, -8.573], [-5.976, 7.993, -8.555], [-2.018, 3.995, -8.553], [-1.997, 8.034, -8.549], [-10.036, 12.053, -8.419], [-6.003, 11.983, -8.361], [-0.018, 4.003, -7.13], [-4.003, 4.005, -7.113], [-3.985, 8.006, -7.112], [3.944, 4.046, -7.082], [-7.94, 7.994, -7.067], [-8.038, 12.023, -7.005], [-8.009, 9.996, -5.646], [-8.022, 14.059, -5.657], [-4.003, 6.008, -5.681], [-3.996, 9.996, -5.665], [-0.008, 2.028, -5.666], [-0.003, 6.005, -5.689], [-2.004, 10.018, -4.25], [-6.011, 10.018, -4.25], [2.004, 6.011, -4.25], [-2.004, 6.011, -4.25], [-6.011, 14.025, -4.25], [2.004, 2.004, -4.25], [-6.011, 8.014, -2.834], [-6.011, 12.022, -2.834], [-2.004, 4.007, -2.834], [-2.004, 8.014, -2.834], [-10.018, 12.022, -2.834], [2.004, 4.007, -2.834], [0.0, 8.014, -1.417], [-4.007, 8.014, -1.417], [4.007, 4.007, -1.417], [0.0, 4.007, -1.417], [-4.007, 12.022, -1.417], [-8.014, 12.022, -1.417], [-4.007, 6.011, 0.0], [-4.007, 10.018, 0.0], [0.0, 2.004, 0.0], [0.0, 6.011, 0.0], [-8.014, 10.018, 0.0], [-8.014, 14.025, 0.0], [2.004, 6.011, 1.417], [-2.004, 6.011, 1.417], [-6.011, 14.025, 1.417], [2.004, 2.004, 1.417], [-2.004, 10.018, 1.417], [-6.011, 10.018, 1.417], [-2.004, 4.007, 2.834], [-2.004, 8.014, 2.834], [-10.018, 12.022, 2.834], [2.004, 4.007, 2.834], [-6.011, 8.014, 2.834], [-6.011, 12.022, 2.834], [4.007, 4.007, 4.25], [0.0, 4.007, 4.25], [-4.007, 12.022, 4.25], [-8.014, 12.022, 4.25], [0.0, 8.014, 4.25], [-4.007, 8.014, 4.25], [-0.028, 2.012, 5.666], [0.003, 6.014, 5.69], [-7.996, 10.013, 5.647], [-8.052, 14.033, 5.657], [-4.007, 6.006, 5.682], [-3.988, 10.007, 5.665], [-10.024, 10.041, 7.006], [-5.994, 9.942, 7.067], [1.96, 2.067, 7.084], [-1.998, 9.994, 7.112], [-2.005, 6.004, 7.115], [-2.004, 2.02, 7.132], [-5.98, 12.013, 8.361], [-10.057, 12.039, 8.421], [-2.028, 8.005, 8.551], [-1.998, 4.02, 8.556], [-5.996, 7.978, 8.555], [1.971, 4.026, 8.576], [-7.976, 12.018, 9.709], [-4.059, 11.982, 9.877], [-8.004, 15.951, 9.921], [-0.024, 7.964, 9.979], [-3.977, 7.986, 10.04], [-0.062, 4.159, 10.063], [-8.248, 10.086, 11.099], [-7.9, 13.897, 11.277], [0.285, 1.956, 11.29], [-4.34, 10.05, 11.354], [-4.205, 5.957, 11.415], [0.24, 6.093, 11.448], [-6.394, 10.168, 12.681], [-9.746, 13.43, 12.755], [-9.305, 11.106, 13.366], [-3.204, 5.008, 13.451], [-7.079, 13.448, 13.579], [-0.691, 7.024, 13.56], [-0.408, 1.841, 13.606], [-6.38, 8.017, 13.577], [-3.87, 10.205, 13.754], [-8.273, 9.222, 14.62], [-2.101, 3.162, 14.633], [-5.101, 6.177, 14.553], [-11.219, 12.133, 14.712], [-5.963, 11.451, 14.732], [-2.665, 8.295, 14.7], [-8.991, 14.48, 14.814], [0.278, 5.313, 14.876], [0.651, 2.96, 15.475], [-8.406, 11.939, 15.516], [-2.429, 5.967, 15.504], [-5.479, 8.958, 15.588], [-6.437, 13.941, 16.243], [2.539, 4.901, 16.225], [-0.381, 7.942, 16.203], [-3.409, 10.996, 16.275], [-7.932, 9.44, 16.998], [-10.925, 12.419, 17.066], [-1.936, 3.403, 17.025], [-4.923, 6.428, 16.941], [-6.178, 11.152, 17.162], [-9.206, 14.167, 17.206], [-0.231, 5.163, 17.216], [-3.21, 8.175, 17.108], [-8.969, 11.384, 18.242], [0.022, 2.35, 18.225], [-2.965, 5.389, 18.225], [-5.948, 8.385, 18.262], [-7.23, 13.112, 18.39], [1.748, 4.105, 18.397], [-1.252, 7.156, 18.372], [-4.219, 10.118, 18.394], [-4.768, 12.602, 19.12], [-7.773, 15.592, 19.169], [1.236, 6.593, 19.154], [-1.742, 9.593, 19.085], [-6.773, 10.586, 19.875], [-9.79, 13.592, 19.897], [-0.774, 4.563, 19.897], [-3.753, 7.588, 19.858], [-9.266, 11.108, 20.63], [-0.252, 2.099, 20.618], [-3.248, 5.099, 20.621], [-6.249, 8.095, 20.632], [-6.993, 13.374, 20.78], [2.027, 4.369, 20.787], [-0.986, 7.366, 20.787], [-3.983, 10.371, 20.784], [-8.199, 9.155, 21.835], [-11.225, 12.162, 21.863], [-2.211, 3.145, 21.868], [-5.194, 6.148, 21.83], [-5.932, 11.423, 22.002], [-8.948, 14.428, 22.024], [0.062, 5.415, 22.02], [-2.93, 8.422, 21.99], [-8.416, 11.95, 22.746], [0.596, 2.937, 22.741], [-2.414, 5.917, 22.765], [-5.419, 8.937, 22.755], [-6.413, 13.944, 23.472], [2.582, 4.937, 23.492], [-0.426, 7.912, 23.54], [-3.426, 10.933, 23.506], [-7.95, 9.397, 24.231], [-10.956, 12.433, 24.249], [-1.99, 3.42, 24.276], [-4.958, 6.382, 24.226], [-6.212, 11.126, 24.391], [-9.207, 14.164, 24.414], [-0.218, 5.128, 24.415], [-3.222, 8.107, 24.36], [-8.996, 11.372, 25.435], [0.004, 2.392, 25.424], [-3.018, 5.376, 25.517], [-5.99, 8.345, 25.462], [-7.25, 13.087, 25.57], [1.764, 4.097, 25.617], [-1.266, 7.086, 25.685], [-4.272, 10.093, 25.633], [-4.77, 12.613, 26.384], [-7.751, 15.654, 26.418], [1.228, 6.553, 26.439], [-1.827, 9.582, 26.349]]}}, {"contact_face": "(001)", "contact_strains_percent": [3.2, -5.8], "area_angstrom2": 64.2, "formula": "Ge24Rh45Se36Zn32", "electron_barrier_eV": 1.08, "hole_barrier_eV": 1.21, "interface_energy_J_per_m2": 1.14, "k_mesh": [6, 2, 1], "largest_force_eV_per_angstrom": 0.052, "relaxation_settled": true, "thickest_mixed_layer_angstrom": 0.0, "contact_atoms": 69, "contact_atoms_over_3.6_angstrom_from_the_semiconductors": 55, "structure_from_the_learned_potential": {"lattice_angstrom": [[4.007, 4.007, 0.0], [-8.015, 8.015, 0.0], [0.046, 3.908, 40.305]], "species": ["Rh", "Rh", "Rh", "Ge", "Ge", "Ge", "Rh", "Rh", "Rh", "Rh", "Rh", "Ge", "Rh", "Ge", "Ge", "Rh", "Rh", "Se", "Se", "Se", "Se", "Zn", "Zn", "Zn", "Zn", "Se", "Se", "Se", "Se", "Zn", "Zn", "Zn", "Zn", "Se", "Se", "Se", "Se", "Zn", "Zn", "Zn", "Zn", "Se", "Se", "Se", "Se", "Zn", "Zn", "Zn", "Zn", "Se", "Se", "Se", "Se", "Zn", "Zn", "Zn", "Zn", "Se", "Se", "Se", "Se", "Zn", "Zn", "Zn", "Zn", "Se", "Se", "Se", "Se", "Zn", "Zn", "Zn", "Zn", "Se", "Se", "Se", "Se", "Zn", "Zn", "Zn", "Zn", "Se", "Se", "Se", "Se", "Rh", "Rh", "Ge", "Ge", "Ge", "Rh", "Rh", "Rh", "Rh", "Rh", "Ge", "Ge", "Ge", "Rh", "Rh", "Rh", "Rh", "Rh", "Rh", "Ge", "Ge", "Ge", "Rh", "Rh", "Rh", "Rh", "Rh", "Rh", "Ge", "Ge", "Ge", "Rh", "Rh", "Rh", "Rh", "Rh", "Rh", "Ge", "Ge", "Ge", "Rh", "Rh", "Rh", "Rh", "Rh", "Rh", "Ge", "Ge", "Ge", "Rh", "Rh", "Rh"], "cartesian_positions_angstrom": [[-4.302, 9.096, -15.976], [0.985, 3.766, -15.948], [-1.668, 6.393, -15.927], [1.345, 1.392, -15.318], [-4.025, 6.725, -15.225], [-1.383, 4.07, -15.109], [3.602, 3.645, -15.003], [-1.726, 8.928, -14.877], [0.834, 6.388, -14.835], [-5.806, 7.681, -13.927], [-0.41, 2.176, -13.876], [1.857, 4.511, -13.707], [-3.183, 5.048, -13.671], [-3.511, 9.971, -13.676], [-0.974, 7.085, -13.422], [-3.292, 7.678, -12.821], [-0.272, 4.64, -12.792], [-0.122, 2.504, -11.467], [-3.867, 5.839, -11.388], [-3.972, 9.627, -11.294], [-0.041, 6.341, -11.047], [1.883, 2.001, -10.096], [-5.934, 5.934, -9.987], [-1.953, 2.068, -9.888], [-2.018, 5.964, -9.755], [-6.038, 8.006, -8.636], [2.042, 3.984, -8.602], [-2.02, 8.035, -8.436], [-1.993, 3.986, -8.368], [-8.0, 7.993, -7.134], [-4.068, 8.053, -7.108], [0.076, 3.997, -7.077], [-0.023, 8.016, -7.013], [0.014, 1.976, -5.689], [0.009, 5.99, -5.651], [-4.019, 6.05, -5.669], [-4.019, 10.032, -5.675], [-6.011, 6.011, -4.25], [2.004, 2.004, -4.25], [-2.004, 2.004, -4.25], [-2.004, 6.011, -4.25], [-6.011, 8.014, -2.834], [2.004, 4.007, -2.834], [-2.004, 4.007, -2.834], [-2.004, 8.014, -2.834], [0.0, 8.014, -1.417], [-4.007, 8.014, -1.417], [4.007, 4.007, -1.417], [0.0, 4.007, -1.417], [-4.007, 6.011, 0.0], [-4.007, 10.018, 0.0], [0.0, 2.004, 0.0], [0.0, 6.011, 0.0], [-2.004, 2.004, 1.417], [-2.004, 6.011, 1.417], [-2.004, 10.018, 1.417], [2.004, 2.004, 1.417], [-2.004, 4.007, 2.834], [-2.004, 8.014, 2.834], [-6.011, 8.014, 2.834], [2.004, 4.007, 2.834], [4.007, 4.007, 4.25], [0.0, 4.007, 4.25], [0.0, 8.014, 4.25], [-4.007, 8.014, 4.25], [-0.031, 2.019, 5.69], [0.015, 5.999, 5.679], [-3.969, 5.997, 5.669], [-4.034, 10.025, 5.65], [-2.006, 9.984, 7.004], [1.988, 2.078, 7.077], [-1.966, 5.938, 7.109], [-2.023, 2.021, 7.141], [-6.041, 8.015, 8.357], [-1.986, 7.989, 8.431], [1.982, 4.045, 8.604], [-2.016, 3.981, 8.653], [-4.066, 7.978, 9.736], [0.07, 0.047, 9.889], [-4.101, 4.09, 9.995], [0.008, 3.904, 10.102], [-3.696, 9.951, 11.031], [-0.423, 6.066, 11.331], [-4.198, 6.155, 11.386], [0.485, 1.882, 11.449], [-5.399, 9.716, 12.773], [-2.399, 6.68, 12.902], [-2.946, 9.008, 13.376], [2.482, 3.848, 13.668], [-0.04, 6.556, 13.675], [-5.032, 6.782, 13.654], [0.157, 1.586, 13.854], [-3.672, 10.811, 14.797], [-1.093, 8.273, 14.852], [1.613, 5.606, 14.952], [-5.981, 8.607, 15.079], [-3.297, 5.888, 15.126], [-0.722, 3.336, 15.23], [-0.991, 5.635, 15.847], [-3.663, 8.288, 15.873], [1.711, 2.962, 15.899], [-2.948, 3.71, 16.635], [-5.595, 6.353, 16.584], [-0.254, 0.968, 16.565], [-1.303, 8.003, 17.322], [-3.964, 10.641, 17.282], [1.399, 5.333, 17.389], [-3.051, 6.251, 17.656], [-5.73, 8.888, 17.639], [-0.375, 3.557, 17.674], [-0.429, 6.202, 18.703], [-3.086, 8.885, 18.694], [2.282, 3.513, 18.7], [-2.17, 4.456, 19.058], [-4.834, 7.126, 19.056], [0.522, 1.771, 19.052], [-4.533, 4.76, 19.742], [-7.188, 7.426, 19.745], [-1.848, 2.089, 19.748], [-2.524, 6.769, 20.5], [-5.182, 9.422, 20.494], [0.152, 4.096, 20.491], [-0.168, 6.469, 21.185], [-2.822, 9.122, 21.189], [2.52, 3.774, 21.184], [-2.433, 4.218, 21.541], [-5.072, 6.86, 21.547], [0.272, 1.514, 21.532], [-1.06, 8.231, 22.613], [-3.704, 10.904, 22.583], [1.616, 5.565, 22.56], [-3.312, 5.989, 22.965], [-5.949, 8.639, 22.932], [-0.618, 3.337, 22.857], [-0.967, 5.698, 23.678], [-3.591, 8.362, 23.667], [1.746, 2.97, 23.607]]}, "structure_relaxed_in_r2scan": {"lattice_angstrom": [[4.007, 4.007, 0.0], [-8.015, 8.015, 0.0], [0.055, 3.896, 40.307]], "species": ["Rh", "Rh", "Rh", "Ge", "Ge", "Ge", "Rh", "Rh", "Rh", "Rh", "Rh", "Ge", "Rh", "Ge", "Ge", "Rh", "Rh", "Se", "Se", "Se", "Se", "Zn", "Zn", "Zn", "Zn", "Se", "Se", "Se", "Se", "Zn", "Zn", "Zn", "Zn", "Se", "Se", "Se", "Se", "Zn", "Zn", "Zn", "Zn", "Se", "Se", "Se", "Se", "Zn", "Zn", "Zn", "Zn", "Se", "Se", "Se", "Se", "Zn", "Zn", "Zn", "Zn", "Se", "Se", "Se", "Se", "Zn", "Zn", "Zn", "Zn", "Se", "Se", "Se", "Se", "Zn", "Zn", "Zn", "Zn", "Se", "Se", "Se", "Se", "Zn", "Zn", "Zn", "Zn", "Se", "Se", "Se", "Se", "Rh", "Rh", "Ge", "Ge", "Ge", "Rh", "Rh", "Rh", "Rh", "Rh", "Ge", "Ge", "Ge", "Rh", "Rh", "Rh", "Rh", "Rh", "Rh", "Ge", "Ge", "Ge", "Rh", "Rh", "Rh", "Rh", "Rh", "Rh", "Ge", "Ge", "Ge", "Rh", "Rh", "Rh", "Rh", "Rh", "Rh", "Ge", "Ge", "Ge", "Rh", "Rh", "Rh", "Rh", "Rh", "Rh", "Ge", "Ge", "Ge", "Rh", "Rh", "Rh"], "cartesian_positions_angstrom": [[-4.292, 9.112, -15.942], [1.011, 3.783, -15.937], [-1.681, 6.39, -15.892], [1.364, 1.402, -15.292], [-4.044, 6.732, -15.232], [-1.37, 4.072, -15.112], [3.604, 3.669, -14.992], [-1.724, 8.941, -14.883], [0.856, 6.383, -14.867], [-5.825, 7.661, -13.911], [-0.412, 2.196, -13.881], [1.85, 4.534, -13.681], [-3.167, 5.053, -13.698], [-3.527, 9.967, -13.664], [-0.968, 7.094, -13.463], [-3.294, 7.656, -12.834], [-0.294, 4.669, -12.788], [-0.109, 2.53, -11.463], [-3.858, 5.803, -11.39], [-3.978, 9.598, -11.281], [-0.047, 6.368, -11.029], [1.88, 2.008, -10.085], [-5.918, 5.919, -9.996], [-1.945, 2.07, -9.897], [-2.028, 5.965, -9.755], [-6.043, 7.997, -8.634], [2.046, 3.985, -8.591], [-2.021, 8.032, -8.422], [-1.988, 3.985, -8.361], [-7.997, 7.989, -7.134], [-4.075, 8.051, -7.115], [0.079, 3.997, -7.08], [-0.02, 8.012, -7.015], [0.017, 1.974, -5.685], [0.01, 5.988, -5.645], [-4.02, 6.048, -5.666], [-4.019, 10.029, -5.672], [-6.011, 6.011, -4.25], [2.004, 2.004, -4.25], [-2.004, 2.004, -4.25], [-2.004, 6.011, -4.25], [-6.011, 8.014, -2.834], [2.004, 4.007, -2.834], [-2.004, 4.007, -2.834], [-2.004, 8.014, -2.834], [0.0, 8.014, -1.417], [-4.007, 8.014, -1.417], [4.007, 4.007, -1.417], [0.0, 4.007, -1.417], [-4.007, 6.011, 0.0], [-4.007, 10.018, 0.0], [0.0, 2.004, 0.0], [0.0, 6.011, 0.0], [-2.004, 2.004, 1.417], [-2.004, 6.011, 1.417], [-2.004, 10.018, 1.417], [2.004, 2.004, 1.417], [-2.004, 4.007, 2.834], [-2.004, 8.014, 2.834], [-6.011, 8.014, 2.834], [2.004, 4.007, 2.834], [4.007, 4.007, 4.25], [0.0, 4.007, 4.25], [0.0, 8.014, 4.25], [-4.007, 8.014, 4.25], [-0.036, 2.022, 5.686], [0.011, 6.001, 5.673], [-3.971, 5.998, 5.666], [-4.037, 10.028, 5.644], [-2.011, 9.992, 7.008], [1.986, 2.085, 7.079], [-1.968, 5.94, 7.114], [-2.031, 2.033, 7.14], [-6.046, 8.026, 8.35], [-1.994, 7.995, 8.418], [1.971, 4.056, 8.586], [-2.026, 3.987, 8.649], [-4.071, 7.994, 9.74], [0.055, 0.063, 9.887], [-4.118, 4.114, 9.998], [0.006, 3.914, 10.098], [-3.672, 9.971, 11.008], [-0.439, 6.08, 11.318], [-4.226, 6.174, 11.386], [0.507, 1.899, 11.443], [-5.369, 9.689, 12.764], [-2.408, 6.676, 12.905], [-2.933, 9.013, 13.411], [2.512, 3.835, 13.639], [-0.03, 6.557, 13.674], [-5.035, 6.771, 13.676], [0.166, 1.585, 13.853], [-3.679, 10.831, 14.832], [-1.096, 8.255, 14.886], [1.624, 5.591, 14.937], [-5.99, 8.612, 15.072], [-3.287, 5.859, 15.138], [-0.733, 3.356, 15.19], [-0.974, 5.644, 15.852], [-3.685, 8.263, 15.824], [1.709, 2.975, 15.874], [-2.939, 3.706, 16.675], [-5.593, 6.33, 16.611], [-0.253, 0.961, 16.576], [-1.294, 8.005, 17.351], [-3.958, 10.638, 17.299], [1.416, 5.328, 17.38], [-3.022, 6.272, 17.661], [-5.711, 8.908, 17.632], [-0.345, 3.573, 17.656], [-0.424, 6.175, 18.726], [-3.114, 8.861, 18.719], [2.263, 3.496, 18.722], [-2.169, 4.441, 19.044], [-4.847, 7.118, 19.046], [0.515, 1.76, 19.036], [-4.533, 4.752, 19.716], [-7.197, 7.429, 19.719], [-1.846, 2.081, 19.738], [-2.515, 6.758, 20.526], [-5.182, 9.414, 20.532], [0.153, 4.092, 20.508], [-0.163, 6.458, 21.196], [-2.822, 9.106, 21.204], [2.514, 3.76, 21.205], [-2.433, 4.197, 21.522], [-5.091, 6.837, 21.534], [0.26, 1.509, 21.518], [-1.02, 8.239, 22.612], [-3.675, 10.928, 22.578], [1.645, 5.582, 22.572], [-3.302, 5.992, 22.947], [-5.944, 8.638, 22.931], [-0.612, 3.345, 22.868], [-0.964, 5.697, 23.676], [-3.598, 8.352, 23.627], [1.746, 2.964, 23.589]]}}], "notes_on_the_results": {"notes": ["in cells 2, 3 and 4 the two interfaces together are rich in the semiconductor's anions, as the search could choose among a face's endings and add atoms; a real contact with fewer to draw on could have another barrier", "the search could add or remove atoms at the chemical potentials given, as if from a reservoir, and the interface energy includes what that gained; had the two crystals been their only source, with pure elements left over, the same cells would give 1.67 J/m², or less if those elements reacted in turn", "the calculated gap is 0.2 to 0.4 eV narrower than the measured one"]}, "run_times": ["structure search with the learned potential PET-MAD, 4 runs (131 to 216 atoms): 731 to 1,283 s each on 16 vCPUs (AMD EPYC, Intel Xeon).", "r²SCAN relaxation in our DFT code, 2 runs (131 to 137 atoms): 180 to 355 s each on 16 vCPUs (AMD EPYC).", "r²SCAN single point in our DFT code (131 atoms): 882 s on 16 vCPUs (AMD EPYC).", "r²SCAN relaxation in our DFT code, 2 runs (193 to 216 atoms): 347 to 522 s each on 60 vCPUs (AMD EPYC, Intel Xeon).", "r²SCAN single point in our DFT code, 2 runs (193 to 216 atoms): 226 to 382 s each on 60 vCPUs (AMD EPYC, Intel Xeon).", "r²SCAN single point in our DFT code (137 atoms): 361 s on 16 vCPUs (Intel Xeon)."]}